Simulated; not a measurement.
{"formula": "InSb2Se4Br", "space_group": "C2/m", "property": "band gap under pressure", "method": {"name": "r²SCAN+rVV10, from cells of slightly less and more volume with the shape and atoms relaxed, at 0 K", "program": "dft", "known_error": "In our tests of r²SCAN on nine mostly stiff crystals without moments, the gap's dE/d ln V was on average 1.0 eV from the measured one and its dE/dP 7 meV per GPa, though a soft crystal's error per GPa can be many times that."}, "notes": ["Its molecules, chains or layers are only weakly bound to one another, so the modulus, and any slope per GPa, is rough.", "The slopes leave out spin–orbit coupling, which can change them.", "The remaining notes are on the crystal's structure and ground state.", "The gap in r²SCAN+rVV10 is typically 20 to 30% too narrow, by our tests."], "caution": "Some of these results are doubtful; see the notes after them.", "values": {"gap_slope_with_pressure_meV_per_GPa": -31.7, "gap_slope_with_log_volume_eV": 0.93, "least_direct_gap_slope_with_log_volume_eV": 0.53, "hydrostatic_bulk_modulus_GPa": 29.3}, "structure": {"cell": {"a": 20.929, "b": 4.005, "c": 12.056, "beta": 118.65}, "sites": [["In", "4i", 0.1636, 0, 0.4394], ["Sb", "4i", 0.2038, 0, 0.0933], ["Sb", "4i", 0.4523, 0, 0.2222], ["Se", "4i", 0.0381, 0, 0.2162], ["Se", "4i", 0.1798, 0, 0.8594], ["Se", "4i", 0.2877, 0, 0.6556], ["Se", "4i", 0.4015, 0, 0.9768], ["Br", "4i", 0.395, 0, 0.4669]], "relaxed_in": "r²SCAN+rVV10", "starting_structure": "a measured one from the Crystallography Open Database"}, "ground_state": {"method": "r²SCAN+rVV10", "program": "dft", "energy_above_hull_meV_per_atom": 0, "band_gap_eV": 1.27, "band_gap_with_spin_orbit_eV": 1.21, "magnetic_order": "none"}, "notes_on_the_results": {"notes": ["With 2% less and more volume (steps of 0.02 in ln V), and the shape and atoms relaxed, the pressure changes by +0.64 and −0.53 GPa, which is a bulk modulus of 29.3 GPa. Each 1% of volume changes a by 0.45%, b by 0.15% and c by 0.54%, and the angles too.", "The r²SCAN+rVV10 gap changes by −19 meV when squeezed and by +18 meV when stretched, so dE/d ln V is 0.93 eV and dE/dP is −31.7 meV per GPa.", "The least direct gap changes by −14 meV when squeezed and by +8 meV when stretched, so its dE/d ln V is 0.53 eV and its dE/dP is −18.3 meV per GPa. The two sides differ, so that slope is rough.", "A slope of under 1 eV in the volume is within the method's error, so even its sign is unsure."]}, "run_times": {"this_property": ["r²SCAN+rVV10 relaxation in a fixed cell, 9 runs (16 atoms, 81 k-points): from 16 s (3 steps) to 38 s (7 steps) on 16 vCPUs (AMD EPYC), summing to 4.1 min.", "r²SCAN+rVV10 single point with band energies, 3 runs (16 atoms, 24 k-points, bands at 33 k-points): 10 to 13 s each on 16 vCPUs (AMD EPYC), summing to 34 s.", "Together these used 74 vCPU-minutes."]}}